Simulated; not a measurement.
{"material": "amorphous Er₀.₅Sc₀.₅O₀.₉₁N₀.₃₉ on GaAs", "family": "amorphous insulators on silicon, germanium and other cubic channels", "design": {"channel": "GaAs", "host": "Sc", "guest": "Er", "share": 0.5, "nitrogen": 0.3}, "what": "one cell of amorphous Er₀.₅Sc₀.₅O₀.₉₁N₀.₃₉", "formula": "Er23Sc23N18O42", "method": "Quenched from the melt with the learned potential PET-MAD, which also gave the vibrations, and relaxed with its cell in r²SCAN (our DFT code). The gap with vibrations is from one snapshot, so its difference from the gap at rest is noisy. A gap is at Γ. It passes over one filled level for every 20 anions, and up to as many empty ones that are spread over fewer than ten atoms. The optical permittivity is from r²SCAN in VASP.", "check_against_measurements": {"summary": "This method failed its check, against internal photoemission from one group on 12 channels and photoemission from seven groups on silicon. Between channels, a change in the insulator's conduction edge over the channel's valence edge was 0.68 eV off (root mean square), where 0.5 was allowed and predicting no change gives 0.70. A change of insulator was 0.69 eV off for electrons, against 0.64, and 0.87 for holes, against 0.92. Without silica, both were about twice as far off as predicting no change. Against internal photoemission, the conduction edges of insulators other than silica lay 0.5 eV too low on silicon, on average, and 0.5 eV too high on germanium. Barriers for holes were 0.7 eV too high on average, and Al₂O₃'s and HfO₂'s on silicon 0.9 to 2.3 eV too high. Nine of the alloy channels weren't compared, SiGe among them. The channel's gap, which the barrier for electrons subtracts, is unchecked, as are the density, the permittivity and the bonds.", "properties": {}}, "known_limit": "Where our DFT code holds a lanthanide's 4f shell in the core, it uses pslibrary's PAW files with an added f projector. That projector was set by agreement with VASP, so a repeat in VASP isn't wholly independent.", "caveats": ["The learned potential treated Er as Y. DFT has Er with its 4f shell in the core, so the edges leave out any 4f levels.", "By our own rule, a cell is partly crystallised if its cations' strongest Bragg peak is over half a perfect crystal's. Glassy ones have 0.15 to 0.4 of it, and some lie between.", "The hybrid's gaps of these glasses can miss those of real films by about 2 eV either way. Silica's is 9.9 eV against a measured 8.9 (Afanas'ev and Stesmans, 2000)."], "quench_ps": 13.8, "partly_crystallised": false, "density_g_cm3": 6.772, "optical_permittivity_zz": 4.911, "gap_ev": {"r2scan": 2.74, "hse06": 3.488, "dielectric_dependent_pbe0": 3.872, "dielectric_dependent_pbe0_with_vibrations": 3.619}, "cations": {"Er": {"anions_around": 6.261, "median_bond_angstrom": 2.295}, "Sc": {"anions_around": 5.565, "median_bond_angstrom": 2.15}}, "largest_force_left_ev_angstrom": 0.029, "structure_from_learned_potential": {"lattice_angstrom": [[11.617, 0.0, 0.0], [0.0, 11.617, 0.0], [0.0, 0.0, 11.617]], "sites_fractional": [["O", 0.5143, 0.9167, 0.1487], ["O", 0.3236, 0.6369, 0.1724], ["O", 0.6235, 0.6663, 0.1048], ["Sc", 0.2981, 0.5224, 0.0231], ["N", 0.419, 0.2447, 0.8025], ["O", 0.0824, 0.7172, 0.2447], ["Sc", 0.2817, 0.1922, 0.9242], ["Sc", 0.2091, 0.7674, 0.1183], ["Er", 0.5394, 0.144, 0.4426], ["O", 0.9113, 0.2332, 0.1929], ["Er", 0.562, 0.2223, 0.9495], ["O", 0.6716, 0.4065, 0.3481], ["N", 0.6803, 0.1002, 0.2911], ["Sc", 0.2652, 0.5028, 0.5494], ["Sc", 0.9315, 0.9057, 0.0378], ["O", 0.2296, 0.3792, 0.9407], ["Er", 0.1878, 0.7925, 0.4002], ["Sc", 0.7617, 0.3199, 0.5674], ["O", 0.7849, 0.9432, 0.7492], ["O", 0.7793, 0.4759, 0.1328], ["Er", 0.8734, 0.1012, 0.3358], ["Er", 0.1253, 0.0311, 0.187], ["Er", 0.4668, 0.4233, 0.7628], ["Sc", 0.8228, 0.049, 0.6206], ["N", 0.4733, 0.8973, 0.4141], ["N", 0.4409, 0.5336, 0.9223], ["Er", 0.0503, 0.3192, 0.4045], ["O", 0.1574, 0.214, 0.7792], ["O", 0.1557, 0.1723, 0.0739], ["N", 0.936, 0.049, 0.9314], ["Er", 0.234, 0.5191, 0.3008], ["O", 0.0659, 0.4384, 0.2401], ["O", 0.3485, 0.4208, 0.4186], ["O", 0.1599, 0.2373, 0.5362], ["Sc", 0.679, 0.9609, 0.1821], ["N", 0.5816, 0.2901, 0.5696], ["Er", 0.9623, 0.576, 0.5621], ["N", 0.2596, 0.8967, 0.2376], ["O", 0.8773, 0.2539, 0.4513], ["Er", 0.9697, 0.584, 0.1609], ["N", 0.5779, 0.0458, 0.8487], ["O", 0.1179, 0.5839, 0.0227], ["O", 0.7142, 0.8257, 0.2895], ["Sc", 0.033, 0.8556, 0.6374], ["Er", 0.9083, 0.8077, 0.3402], ["Er", 0.7235, 0.2951, 0.2053], ["Er", 0.8303, 0.3985, 0.8101], ["N", 0.3233, 0.7988, 0.9682], ["O", 0.7472, 0.9074, 0.0206], ["N", 0.3986, 0.1133, 0.5892], ["Sc", 0.7425, 0.6486, 0.7011], ["O", 0.7845, 0.59, 0.8749], ["Er", 0.5271, 0.4439, 0.4635], ["Sc", 0.4058, 0.9871, 0.273], ["O", 0.2838, 0.0278, 0.8756], ["O", 0.639, 0.3815, 0.8621], ["Sc", 0.7551, 0.0355, 0.8913], ["Sc", 0.9897, 0.147, 0.7835], ["N", 0.9793, 0.3215, 0.9194], ["O", 0.5398, 0.6236, 0.357], ["O", 0.8391, 0.9513, 0.4566], ["O", 0.8994, 0.7129, 0.6926], ["Sc", 0.1238, 0.3846, 0.8071], ["Er", 0.9891, 0.6553, 0.8598], ["O", 0.5579, 0.343, 0.1132], ["O", 0.8744, 0.6258, 0.3246], ["O", 0.9332, 0.9565, 0.2061], ["O", 0.2988, 0.6547, 0.448], ["Sc", 0.7276, 0.7338, 0.9779], ["O", 0.9014, 0.7287, 0.0241], ["Er", 0.4785, 0.7362, 0.2159], ["Sc", 0.3586, 0.9467, 0.573], ["N", 0.9968, 0.0308, 0.646], ["Sc", 0.6637, 0.8967, 0.4468], ["O", 0.015, 0.7565, 0.4887], ["O", 0.0968, 0.7919, 0.7877], ["O", 0.7358, 0.1765, 0.0196], ["Sc", 0.1927, 0.8901, 0.8906], ["Sc", 0.5306, 0.1578, 0.6965], ["O", 0.618, 0.7461, 0.8395], ["N", 0.4102, 0.1508, 0.0469], ["Er", 0.4709, 0.7149, 0.5219], ["N", 0.1086, 0.4882, 0.4763], ["Sc", 0.4057, 0.2663, 0.1742], ["O", 0.4054, 0.1581, 0.3079], ["O", 0.2896, 0.3998, 0.1579], ["O", 0.1048, 0.89, 0.0422], ["O", 0.4628, 0.548, 0.6146], ["O", 0.0157, 0.5073, 0.7475], ["Er", 0.1066, 0.3464, 0.0808], ["Er", 0.4381, 0.9731, 0.9716], ["Sc", 0.113, 0.0738, 0.5193], ["Er", 0.7066, 0.5791, 0.2764], ["O", 0.0692, 0.1099, 0.3523], ["Er", 0.6038, 0.8959, 0.7164], ["N", 0.7877, 0.491, 0.6269], ["Sc", 0.9074, 0.1948, 0.0239], ["O", 0.2723, 0.4112, 0.6954], ["N", 0.8259, 0.2155, 0.7112], ["O", 0.6595, 0.7663, 0.5695], ["Sc", 0.2857, 0.2341, 0.6583], ["Er", 0.6144, 0.4947, 0.008], ["O", 0.6403, 0.0279, 0.5704], ["Er", 0.4266, 0.7069, 0.836], ["N", 0.4262, 0.8212, 0.6799], ["N", 0.1877, 0.9173, 0.5426]]}, "structure_after_r2scan": {"lattice_angstrom": [[11.073, -0.12, 0.157], [-0.12, 11.717, 0.494], [0.157, 0.494, 10.996]], "sites_fractional": [["O", 0.561, 0.8861, 0.1116], ["O", 0.3188, 0.6274, 0.1867], ["O", 0.624, 0.6411, 0.1453], ["Sc", 0.2963, 0.5383, 0.0283], ["N", 0.4146, 0.2307, 0.8504], ["O", 0.0776, 0.7339, 0.2494], ["Sc", 0.2571, 0.1658, 0.9045], ["Sc", 0.2123, 0.767, 0.1065], ["Er", 0.4974, 0.2002, 0.435], ["O", 0.9381, 0.2543, 0.2119], ["Er", 0.5604, 0.1916, 0.9819], ["O", 0.6416, 0.3755, 0.3895], ["N", 0.6314, 0.0803, 0.2865], ["Sc", 0.2108, 0.5612, 0.6011], ["Sc", 0.9703, 0.9017, 0.9596], ["O", 0.2392, 0.403, 0.9232], ["Er", 0.2043, 0.8133, 0.4001], ["Sc", 0.7279, 0.3227, 0.5648], ["O", 0.8118, 0.9537, 0.723], ["O", 0.7839, 0.457, 0.1761], ["Er", 0.9567, 0.1012, 0.3485], ["Er", 0.1924, 0.0222, 0.165], ["Er", 0.4483, 0.4078, 0.8077], ["Sc", 0.812, 0.0796, 0.583], ["N", 0.4663, 0.875, 0.4042], ["N", 0.4597, 0.525, 0.9545], ["Er", 0.9909, 0.3532, 0.4029], ["O", 0.1596, 0.2486, 0.732], ["O", 0.1452, 0.1889, 0.0713], ["N", 0.9674, 0.0702, 0.8978], ["Er", 0.2445, 0.4992, 0.324], ["O", 0.0629, 0.4611, 0.2552], ["O", 0.365, 0.3655, 0.4163], ["O", 0.1191, 0.2284, 0.4331], ["Sc", 0.7329, 0.9938, 0.1565], ["N", 0.5504, 0.2969, 0.6156], ["Er", 0.9454, 0.5982, 0.5462], ["N", 0.3151, 0.8725, 0.204], ["O", 0.8271, 0.2256, 0.4375], ["Er", 0.9634, 0.6041, 0.1756], ["N", 0.5823, 0.0407, 0.8516], ["O", 0.089, 0.5696, 0.0239], ["O", 0.7338, 0.8431, 0.273], ["Sc", 0.9755, 0.8723, 0.6396], ["Er", 0.9199, 0.8308, 0.3265], ["Er", 0.7305, 0.2733, 0.2419], ["Er", 0.8088, 0.3729, 0.8167], ["N", 0.3095, 0.7577, 0.9385], ["O", 0.7854, 0.926, 0.9949], ["N", 0.3457, 0.1348, 0.5695], ["Sc", 0.7165, 0.6234, 0.707], ["O", 0.7796, 0.5497, 0.8748], ["Er", 0.4913, 0.4557, 0.5204], ["Sc", 0.4567, 0.0026, 0.2409], ["O", 0.2833, 0.01, 0.8448], ["O", 0.631, 0.3556, 0.8947], ["Sc", 0.7722, 0.0635, 0.8643], ["Sc", 0.9994, 0.1616, 0.7393], ["N", 0.978, 0.3322, 0.9164], ["O", 0.535, 0.6129, 0.3931], ["O", 0.8405, 0.9626, 0.4466], ["O", 0.8777, 0.7052, 0.6902], ["Sc", 0.1166, 0.3973, 0.8039], ["Er", 0.9645, 0.6447, 0.8662], ["O", 0.5502, 0.3087, 0.1426], ["O", 0.8685, 0.631, 0.3576], ["O", 0.9183, 0.0119, 0.1888], ["O", 0.2964, 0.6495, 0.4599], ["Sc", 0.7049, 0.7733, 0.0347], ["O", 0.8875, 0.7254, 0.0304], ["Er", 0.4722, 0.7388, 0.2367], ["Sc", 0.3967, 0.9571, 0.5582], ["N", 0.0002, 0.0583, 0.5918], ["Sc", 0.656, 0.9261, 0.4186], ["O", 0.0181, 0.7746, 0.4926], ["O", 0.0464, 0.823, 0.8112], ["O", 0.7565, 0.156, 0.0335], ["Sc", 0.24, 0.8608, 0.7806], ["Sc", 0.4832, 0.1487, 0.7134], ["O", 0.6369, 0.7536, 0.8687], ["N", 0.3854, 0.0995, 0.0726], ["Er", 0.4821, 0.7214, 0.5392], ["N", 0.1056, 0.4664, 0.505], ["Sc", 0.3712, 0.254, 0.1685], ["O", 0.3663, 0.1365, 0.3097], ["O", 0.2731, 0.3981, 0.1644], ["O", 0.1152, 0.906, 0.0541], ["O", 0.5217, 0.5764, 0.6814], ["O", 0.0773, 0.5627, 0.7307], ["Er", 0.0902, 0.3693, 0.089], ["Er", 0.4267, 0.9426, 0.9672], ["Sc", 0.1684, 0.0595, 0.5123], ["Er", 0.6993, 0.5547, 0.3139], ["O", 0.1133, 0.9875, 0.3501], ["Er", 0.6261, 0.8956, 0.7224], ["N", 0.7858, 0.482, 0.6166], ["Sc", 0.9475, 0.1686, 0.0375], ["O", 0.3194, 0.4356, 0.6497], ["N", 0.8156, 0.2105, 0.708], ["O", 0.6619, 0.7785, 0.5742], ["Sc", 0.2477, 0.293, 0.5589], ["Er", 0.6342, 0.4824, 0.0308], ["O", 0.5951, 0.0362, 0.5639], ["Er", 0.4611, 0.6865, 0.8421], ["N", 0.4302, 0.8347, 0.6999], ["N", 0.2151, 0.8982, 0.5807]]}, "run_times": ["r²SCAN and HSE06 on the channel's crystal in our DFT code (8 atoms): 46 s on 16 vCPUs (Intel Xeon).", "melt, quench and vibrations of the glass with PET-MAD, 6 runs (106 atoms): 970 to 2,035 s each on 4 vCPUs (Intel Xeon).", "r²SCAN relaxation of the glass in our DFT code, 6 runs (106 atoms): 357 to 1,225 s each on 16 vCPUs (AMD EPYC, Intel Xeon).", "levels of the glass in our DFT code, once with HSE06 and twice with dielectric-dependent PBE0, 6 runs (106 atoms): 338 to 876 s each on 16 vCPUs (AMD EPYC, Intel Xeon).", "melt and quench of the insulator on the channel with PET-MAD, 10 runs (232 atoms): 722 to 2,014 s each on 16 vCPUs (AMD EPYC, Intel Xeon).", "r²SCAN relaxation of the stack in our DFT code, 10 runs (232 atoms): 380 to 943 s each on 16 vCPUs (AMD EPYC, Intel Xeon)."]}